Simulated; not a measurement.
{"formula": "CrP3O9", "space_group": "P2_1/c", "property": "lattice thermal conductivity", "of": {"temperature_K": 300}, "method": {"name": "the phonons' Boltzmann equation with three-phonon, four-phonon and isotope scattering but none by spins, and wave-like tunnelling between branches, on forces from r²SCAN+U", "program": "The DFT code, phono3py 4.13 and FourPhonon 1.3, with our own scripts for the force constants", "known_error": "In our test of r²SCAN near 300 K on 44 crystals that are bonded in three dimensions, it lay typically 13% above single crystals' measured values and 50% above polycrystals', and one in ten was off by a factor of 2. None of those was a metal or a magnet, or held hydrogen."}, "notes": ["The conductivity is a mean over directions, for the perfect lattice as it is at 0 K, whether or not that survives to this temperature.", "The force constants were fitted to the forces in 70 randomly displaced supercells, with Born charges found by perturbation theory with PBEsol+U, on the crystal as relaxed in that, with a U of 2.8 eV on Cr.", "The forces are those of the antiferromagnetic state that was calculated, at 0 K. Heat that the spins carry is left out, and so is their scattering of phonons. That scattering would lower the lattice's part, above all where the spins are disordered. In our test at 300 K, MnF₂, MnO and MnTe, and NiO and Fe₂O₃ with a U, came out at 0.7 to 1.4 times their measured conductivities, but Cr₂O₃ at 3.4 times.", "The strongest bonds set the cubic forces' share, which says little of a loosely held atom.", "The carriers' medians are weighted by the heat that each mode carries, and that of the free path needn't be the product of the other two. These medians follow whichever modes still carry the heat, so more scattering can raise them.", "Branches are counted from the lowest at each wavevector.", "The phonons' mesh has 75 wavevectors, and a listed mode's share of the heat is that of all its equivalent wavevectors together. The modes nearest Γ also stand for the longer waves that the mesh misses, so their shares, and those of the lowest frequencies, depend on the mesh. The four-phonon rates are sampled at random, so the lifetime and share of a mode that is scattered mostly that way can be far off.", "Tunnelling between branches is in the conductivity, and is left out of the shares of the heat and of the medians.", "An element's sites are numbered in the order in which the structure lists them.", "The heat capacity and the diffusivity too are the vibrations' alone.", "Wavevectors q are in the reciprocal axes of the conventional cell.", "The remaining notes are on the crystal's structure and ground state.", "In our tests on oxides, the gap in r²SCAN with a U missed measured ones by 0.5 eV on average, and was about as often too wide as too narrow.", "r²SCAN+U can choose the wrong magnetic order, or give one to a crystal that really has none."], "caution": "Some of these results are doubtful; see the notes after them.", "structure": {"cell": {"a": 6.249, "b": 15.288, "c": 8.342, "beta": 105.94}, "sites": [["Cr", "4e", 0.1181, 0.1371, 0.376], ["P", "4e", 0.1498, 0.0444, 0.7208], ["P", "4e", 0.2067, 0.1609, 0.0161], ["P", "4e", 0.4126, 0.6127, 0.208], ["O", "4e", 0.0531, 0.0111, 0.3397], ["O", "4e", 0.0666, 0.1533, 0.1339], ["O", "4e", 0.1621, 0.0744, 0.9051], ["O", "4e", 0.1729, 0.1221, 0.6193], ["O", "4e", 0.183, 0.2377, 0.9047], ["O", "4e", 0.1976, 0.6595, 0.1442], ["O", "4e", 0.3698, 0.5138, 0.2536], ["O", "4e", 0.4339, 0.1124, 0.4002], ["O", "4e", 0.4648, 0.1518, 0.113]], "relaxed_in": "r²SCAN+U (U = 1 eV on Cr)", "starting_structure": "a measured one from the Crystallography Open Database"}, "values": {"conductivity_W_per_m_K": 2.0, "conductivity_by_axis_W_per_m_K": {"a": 1.8, "b": 2.0, "c": 2.2}, "principal_conductivities_W_per_m_K": [1.8, 2.0, 2.2], "isotopically_pure_conductivity_W_per_m_K": 2.0, "conductivity_in_100_nm_grains_W_per_m_K": 1.6, "conductivity_by_axis_within_one_100_nm_grain_W_per_m_K": {"a": 1.6, "b": 1.4, "c": 1.9}, "frequency_below_which_heat_is_carried_in_100_nm_grains_cm-1": {"50%": 89, "90%": 326}, "percent_of_heat_by_the_lowest_three_branches_in_100_nm_grains": 33, "lattice_thermal_diffusivity_mm2_per_s": 1.2, "isochoric_heat_capacity_MJ_per_m3_K": 1.71, "heat_carriers": {"median_free_path_nm": 11, "median_speed_km_per_s": 2.7, "median_lifetime_ps": 4.0, "percent_of_heat_capacity_that_carries_half_the_heat": 0.81}, "frequency_below_which_heat_is_carried_cm-1": {"50%": 60, "90%": 295}, "percent_of_heat_by_frequency_cm-1": {"0 to 50": 42, "50 to 100": 24, "100 to 150": 13, "150 to 200": 5, "200 to 250": 3, "250 to 300": 3, "300 to 350": 4, "350 to 400": 2, "over 400": 4}, "percent_of_heat_by_branch": {"1": 17, "2": 24, "3": 6, "4": 5, "5": 6, "6": 1, "7 to 156": 42}, "modes_that_carry_the_most_heat": [{"branch": 2, "at": "q = (0, 1/3, 0)", "equivalent_wavevectors": 2, "frequency_cm-1": 31, "speed_km_per_s": 4.0, "lifetime_ps": 51, "percent_of_heat": 11.8}, {"branch": 2, "at": "q = (0, 0, 1/5)", "equivalent_wavevectors": 2, "frequency_cm-1": 34, "speed_km_per_s": 3.8, "lifetime_ps": 26, "percent_of_heat": 6.0}, {"branch": 1, "at": "q = (0, 1/3, 0)", "equivalent_wavevectors": 2, "frequency_cm-1": 24, "speed_km_per_s": 3.2, "lifetime_ps": 32, "percent_of_heat": 4.6}, {"branch": 1, "at": "q = (0, 0, 1/5)", "equivalent_wavevectors": 2, "frequency_cm-1": 28, "speed_km_per_s": 3.6, "lifetime_ps": 19, "percent_of_heat": 3.8}, {"branch": 1, "at": "q = (1/5, 0, 0)", "equivalent_wavevectors": 2, "frequency_cm-1": 38, "speed_km_per_s": 3.4, "lifetime_ps": 14, "percent_of_heat": 3.5}, {"branch": 2, "at": "q = (1/5, 0, 0)", "equivalent_wavevectors": 2, "frequency_cm-1": 39, "speed_km_per_s": 3.2, "lifetime_ps": 16, "percent_of_heat": 3.4}, {"branch": 5, "at": "q = (0, 1/3, 1/5)", "equivalent_wavevectors": 4, "frequency_cm-1": 68, "speed_km_per_s": 4.3, "lifetime_ps": 5.5, "percent_of_heat": 2.7}, {"branch": 3, "at": "q = (0, 1/3, 0)", "equivalent_wavevectors": 2, "frequency_cm-1": 43, "speed_km_per_s": 3.2, "lifetime_ps": 19, "percent_of_heat": 2.6}], "heat_capacity_weighted_anharmonic_linewidth_percent_of_frequency": 2.7, "that_linewidth_without_four_phonon_scattering_percent": 1.4, "cubic_forces_at_classical_thermal_displacements_percent_of_harmonic": 13, "four_phonon_percent_of_heat_carrying_phonons_scattering": 34, "tunnelling_percent_of_conductivity": 23}, "ground_state": {"method": "r²SCAN+U", "program": "dft", "energy_above_hull_meV_per_atom": 0, "magnetic_order": "antiferromagnetic", "kind_of_order_is_decided_in_this_method": false}, "notes_on_the_results": {"notes": ["The direction of the lowest principal value lies 3° from a.", "The conductivity would be 69% higher without four-phonon scattering, and unchanged in the relaxation-time approximation. The rise without four-phonon scattering is more than those collisions' share suggests, partly since it rests on modes with little other scattering, which are sampled coarsely.", "Our own correction for the longest sound waves, which phono3py's mesh samples poorly, gives 13% of the conductivity.", "The grains' walls are taken to scatter every phonon. The conductivity in grains includes 0.46 W/(m K) of tunnelling, which was calculated again with the walls' scattering added to the modes' widths. The values by axis within one grain include tunnelling.", "Tunnelling isn't calculated again for the mean values without four-phonon scattering and with one isotope of each element, but is held at 0.46 W/(m K).", "By the fitted force constants, the lowest optical mode at Γ is 54 cm⁻¹, with 62% of its kinetic energy on O (16% on O3 and 11% on O7), 24% on P and 14% on Cr; and the lowest mode of the waves that double the cell, at q = (1/2, 0, 0), is 27 cm⁻¹, with 74% of its kinetic energy on O (19% on O3 and 17% on O7) and 17% on P. Under 40 cm⁻¹ the fit can be off by tens of cm⁻¹, and can hide a weak instability. A mode can be low because its atoms are heavy, so these shares needn't show which atom is held most loosely.", "The widths and the four-phonon share may be too high, and the conductivity too low, since the crystal has stiff bonds, with phonons up to 1350 cm⁻¹, and where such bonds swing, as in a molecular ion, this method can overstate four-phonon scattering.", "A separate calculation of its harmonic spectrum, by frozen waves, found no imaginary mode at its own wavevectors.", "The remaining notes are on the crystal's structure and ground state.", "The magnetic order is undecided, since the lowest states are too close to rank with confidence.", "The gap depends on the order: in r²SCAN+U and on the same k-points, another state, with a net moment of 3.0 μB per formula unit, has a gap that is 0.07 eV narrower."]}, "run_times": {"this_property": ["Drawing of randomly displaced supercells: 8 s on 4 vCPUs (Intel Xeon).", "r²SCAN+U single point, 5 runs (260 atoms, spin-polarised): from 4 s (1 k-point) to 5 s (2 k-points) on one H100 GPU, summing to 22 s.", "r²SCAN+U single point, 48 runs (spin-polarised): from 19 s (156 atoms, 1 k-point) to 2.8 min (260 atoms, 1 k-point) on 16 vCPUs, summing to 46 min.", "r²SCAN+U single point, 21 runs (spin-polarised): from 64 s (156 atoms, 2 k-points) to 4.2 min (208 atoms, 1 k-point) on 4 vCPUs, summing to 45 min.", "PBEsol+U single point, 2 runs (52 atoms, spin-polarised): 16 s (12 k-points) and 49 s (60 k-points) on 16 vCPUs (AMD EPYC).", "PBEsol+U relaxation (52 atoms, 12 k-points, spin-polarised, 5 steps): 42 s on 16 vCPUs (AMD EPYC).", "PBEsol+U single point with band energies, 2 runs (52 atoms, 60 k-points, spin-polarised): 96 s (bands at 46 k-points) and 2.4 min (bands at 112 k-points) on 16 vCPUs (AMD EPYC).", "PBEsol+U DFPT permittivity and Born charges with their ground state (52 atoms, 12 k-points, further k-points of its own for the field's response, spin-polarised): 9 s on one H100 GPU.", "phono3py and FourPhonon, phonon Boltzmann transport with three-phonon scattering and randomly sampled four-phonon processes, after a fit of force constants to given forces (52 atoms, 75 three-phonon q-points): 20 min on 16 vCPUs (AMD EPYC).", "Together these used 22 vCPU-hours and 31 s of an H100."]}}